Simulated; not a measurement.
{"formula": "Ba3BiO6", "space_group": "P2_1/c", "property": "phonon spectrum", "method": {"name": "harmonic phonons by finite displacements in r²SCAN", "program": "Our DFT code for the forces and phonopy 4.13 for the interpolation, with our own scripts for the force constants and sums", "known_error": "In our tests of r²SCAN, 11 of 136 crystals with a measured structure had an imaginary mode, and in 7 crystals whose lowest mode was at 20i to 73i cm⁻¹, VASP's lay within 9 cm⁻¹ of it."}, "notes": ["The force constants are from frozen waves at 8 distinct wavevectors, on a superlattice that is at least 12 Å across. The softest waves were calculated again with more k-points.", "The electrons are smeared by 0.15 eV, which weakens any anomaly that comes from the Fermi surface.", "The zone's boundary is listed only where a wave doubles the cell.", "The k-points can move a metal's low modes far: in our tests a denser mesh raised one by half in one metal, and made a large imaginary one real in another.", "The spectrum is that of this magnetic state, and weak moments that the real metal lacks could hide an instability.", "The dispersion's lines are in the reciprocal axes of the conventional cell, and run from Γ up to the wave that doubles the primitive cell. A point with * is interpolated, which is least sure for the lowest branches, and can make a real mode imaginary.", "A negative frequency is an imaginary one.", "Wavevectors q are in the reciprocal axes of the conventional cell.", "The vibrations are calculated without spin–orbit coupling, which can shift them with such heavy atoms.", "The remaining notes are on the crystal's structure and ground state.", "Without a U, r²SCAN can turn an insulating oxide or halide with moments into a metal.", "r²SCAN can give a metal moments that are too large, or that the real one lacks, and can choose the wrong order."], "caution": "Some of these results are doubtful; see the notes after them.", "values": {"has_imaginary_modes": true, "most_imaginary_frequency_cm-1": -24, "most_imaginary_at": "q = (1/2, 0, 0)", "highest_frequency_cm-1": 571, "optical_frequencies_at_gamma_cm-1": [42, 56, 62, 65, 66, 68, 70, 76, 83, 83, 84, 94, 94, 95, 99, 102, 106, 114, 116, 119, 137, 137, 145, 156, 157, 160, 160, 168, 169, 185, 192, 194, 202, 225, 235, 255, 258, 264, 271, 271, 300, 305, 313, 313, 357, 409, 415, 423, 450, 469, 470, 474, 476, 500, 500, 541, 571], "frequencies_at_zone_boundary_cm-1": {"q = (1/2, 0, 0)": [-24, 29, 42, 50, 52, 57, 57, 67, 72, 74, 75, 78, 86, 88, 98, 100, 101, 104, 106, 110, 110, 112, 117, 120, 125, 135, 147, 152, 152, 158, 172, 182, 182, 192, 206, 209, 233, 244, 254, 266, 268, 271, 272, 297, 299, 302, 336, 342, 418, 423, 428, 429, 465, 475, 480, 483, 514, 518, 528, 529], "q = (0, 1/2, 1/2)": [17, 17, 40, 40, 54, 54, 60, 60, 72, 72, 79, 79, 91, 91, 99, 99, 103, 103, 105, 105, 121, 121, 122, 122, 132, 132, 153, 153, 156, 156, 176, 176, 181, 181, 194, 194, 237, 237, 259, 259, 274, 274, 295, 295, 305, 305, 328, 328, 418, 418, 430, 430, 470, 470, 483, 483, 514, 514, 528, 528], "q = (1/2, 1/2, 0)": [21, 21, 36, 36, 52, 52, 60, 60, 66, 66, 73, 73, 76, 76, 90, 90, 98, 98, 113, 113, 114, 114, 126, 126, 134, 134, 146, 146, 168, 168, 180, 180, 181, 181, 206, 206, 234, 234, 254, 254, 264, 264, 291, 291, 318, 318, 337, 337, 422, 422, 443, 443, 466, 466, 487, 487, 499, 499, 531, 531], "q = (1/2, 1/2, 1/2)": [23, 23, 50, 50, 55, 55, 57, 57, 69, 69, 75, 75, 80, 80, 84, 84, 88, 88, 105, 105, 116, 116, 127, 127, 135, 135, 150, 150, 159, 159, 177, 177, 187, 187, 206, 206, 236, 236, 256, 256, 265, 265, 293, 293, 299, 299, 347, 347, 416, 416, 455, 455, 468, 468, 477, 477, 498, 498, 537, 537], "q = (0, 0, 1/2)": [34, 34, 36, 36, 53, 53, 67, 67, 74, 74, 78, 78, 87, 87, 94, 94, 99, 99, 107, 107, 110, 110, 131, 131, 138, 138, 147, 147, 160, 160, 174, 174, 193, 193, 196, 196, 228, 228, 254, 254, 266, 266, 284, 284, 312, 312, 339, 339, 416, 416, 431, 431, 467, 467, 480, 480, 500, 500, 553, 553], "q = (1/2, 0, 1/2)": [41, 41, 47, 47, 48, 48, 60, 60, 65, 65, 79, 79, 81, 81, 90, 90, 99, 99, 112, 112, 116, 116, 121, 121, 133, 133, 149, 149, 153, 153, 175, 175, 185, 185, 205, 205, 239, 239, 256, 256, 273, 273, 274, 274, 313, 313, 340, 340, 420, 420, 428, 428, 474, 474, 477, 477, 513, 513, 536, 536], "q = (0, 1/2, 0)": [42, 42, 48, 48, 55, 55, 59, 59, 64, 64, 72, 72, 85, 85, 92, 92, 107, 107, 109, 109, 115, 115, 127, 127, 129, 129, 153, 153, 156, 156, 169, 169, 184, 184, 193, 193, 240, 240, 252, 252, 271, 271, 292, 292, 317, 317, 326, 326, 418, 418, 431, 431, 474, 474, 477, 477, 511, 511, 534, 534]}, "dispersion_cm-1": {"(ζ, 0, 0)": {"ζ = 0": [0, 0, 0, 42, 56, 62, 65, 66, 68, 70, 76, 83, 83, 84, 94, 94, 95, 99, 102, 106, 114, 116, 119, 137, 137, 145, 156, 157, 160, 160, 168, 169, 185, 192, 194, 202, 225, 235, 255, 258, 264, 271, 271, 300, 305, 313, 313, 357, 409, 415, 423, 450, 469, 470, 474, 476, 500, 500, 541, 571], "ζ = 1/4*": [25, 30, 36, 48, 53, 53, 60, 68, 71, 74, 77, 77, 81, 89, 94, 97, 100, 101, 102, 103, 109, 118, 124, 127, 133, 135, 150, 153, 157, 158, 171, 178, 180, 191, 202, 208, 226, 237, 257, 257, 266, 272, 278, 281, 305, 321, 334, 342, 416, 417, 426, 437, 468, 474, 477, 480, 504, 504, 537, 555], "ζ = 1/2": [-24, 29, 42, 50, 52, 57, 57, 67, 72, 74, 75, 78, 86, 88, 98, 100, 101, 104, 106, 110, 110, 112, 117, 120, 125, 135, 147, 152, 152, 158, 172, 182, 182, 192, 206, 209, 233, 244, 254, 266, 268, 271, 272, 297, 299, 302, 336, 342, 418, 423, 428, 429, 465, 475, 480, 483, 514, 518, 528, 529]}, "(0, ζ, 0)": {"ζ = 0": [0, 0, 0, 42, 56, 62, 65, 66, 68, 70, 76, 83, 83, 84, 94, 94, 95, 99, 102, 106, 114, 116, 119, 137, 137, 145, 156, 157, 160, 160, 168, 169, 185, 192, 194, 202, 225, 235, 255, 258, 264, 271, 271, 300, 305, 313, 313, 357, 409, 415, 423, 450, 469, 470, 474, 476, 500, 500, 541, 571], "ζ = 1/4*": [26, 29, 40, 48, 51, 53, 64, 67, 67, 68, 73, 84, 84, 85, 90, 91, 98, 102, 105, 109, 114, 116, 119, 130, 138, 138, 151, 155, 160, 163, 165, 173, 184, 190, 191, 197, 234, 237, 244, 253, 269, 272, 289, 293, 305, 316, 324, 344, 411, 419, 426, 439, 471, 473, 474, 478, 503, 506, 533, 558], "ζ = 1/2": [42, 42, 48, 48, 55, 55, 59, 59, 64, 64, 72, 72, 85, 85, 92, 92, 107, 107, 109, 109, 115, 115, 127, 127, 129, 129, 153, 153, 156, 156, 169, 169, 184, 184, 193, 193, 240, 240, 252, 252, 271, 271, 292, 292, 317, 317, 326, 326, 418, 418, 431, 431, 474, 474, 477, 477, 511, 511, 534, 534]}, "(0, 0, ζ)": {"ζ = 0": [0, 0, 0, 42, 56, 62, 65, 66, 68, 70, 76, 83, 83, 84, 94, 94, 95, 99, 102, 106, 114, 116, 119, 137, 137, 145, 156, 157, 160, 160, 168, 169, 185, 192, 194, 202, 225, 235, 255, 258, 264, 271, 271, 300, 305, 313, 313, 357, 409, 415, 423, 450, 469, 470, 474, 476, 500, 500, 541, 571], "ζ = 1/4*": [16, 20, 36, 45, 49, 53, 66, 66, 74, 75, 76, 79, 80, 89, 92, 93, 97, 101, 105, 106, 113, 116, 121, 135, 137, 142, 149, 152, 157, 163, 172, 178, 179, 193, 195, 203, 225, 233, 254, 260, 260, 269, 277, 291, 312, 313, 321, 352, 413, 415, 424, 443, 468, 469, 478, 478, 500, 500, 544, 565], "ζ = 1/2": [34, 34, 36, 36, 53, 53, 67, 67, 74, 74, 78, 78, 87, 87, 94, 94, 99, 99, 107, 107, 110, 110, 131, 131, 138, 138, 147, 147, 160, 160, 174, 174, 193, 193, 196, 196, 228, 228, 254, 254, 266, 266, 284, 284, 312, 312, 339, 339, 416, 416, 431, 431, 467, 467, 480, 480, 500, 500, 553, 553]}}, "density_of_states": {"bin_width_cm-1": 40, "percent_of_modes": [4, 16, 16, 11, 10, 5, 7, 6, 4, 0, 6, 6, 5, 3, 0], "percent_imaginary": 0.1}, "mean_frequency_cm-1": null, "zero_point_energy_meV_per_atom": null, "vibrational_entropy_J_per_K_mol_atoms": null, "isochoric_heat_capacity_J_per_K_mol_atoms": null}, "structure": {"cell": {"a": 6.299, "b": 6.513, "c": 10.95, "beta": 125.03}, "sites": [["Ba", "2a", 0, 0, 0], ["Ba", "4e", 0.2613, 0.044, 0.7459], ["Bi", "2d", 0.5, 0, 0.5], ["O", "4e", 0.1753, 0.053, 0.2792], ["O", "4e", 0.2745, 0.6803, 0.0434], ["O", "4e", 0.3908, 0.2374, 0.0664]], "relaxed_in": "r²SCAN", "starting_structure": "a calculated one from the Alexandria database"}, "ground_state": {"method": "r²SCAN", "program": "our DFT code", "energy_above_hull_meV_per_atom": 70, "magnetic_order": "ferromagnetic", "kind_of_order_is_decided_in_this_method": false}, "notes_on_the_results": {"notes": ["There are imaginary modes at 1 of the 8 wavevectors that were calculated. The lowest calculated mode is 24i cm⁻¹ at q = (1/2, 0, 0). It has 69% of its kinetic energy on Ba and 31% on O. O moves furthest. So in r²SCAN the crystal would distort at 0 K, but that functional can invent such a mode in a magnetic metal. In our test it gave a stable ferromagnet (hcp Co) a mode of about 250i cm⁻¹ in two codes, where PBEsol has a real one at 266 cm⁻¹.", "The sums over the modes don't count as values, since they need every mode to be real. With every imaginary mode, which is 0.1% of all, taken as a real one of the same size, the sums over the zone give a mean frequency of 217 cm⁻¹, a zero-point energy of 40.3 meV per atom, and at 298 K an entropy of 32.4 and a heat capacity of 22.1 J/(K·mol of atoms). The lowest gap in the spectrum runs from 210 to 225 cm⁻¹.", "It's calculated as a metal, without LO–TO splitting, so if the real crystal has a gap, the top of each band of modes may be too low.", "The forces are those of its calculated ferromagnetic order at 0 K.", "The remaining notes are on the crystal's structure and ground state.", "The magnetic order is undecided, since the lowest states are too close to rank with confidence."]}, "run_times": {"this_property": ["Our DFT code, r²SCAN single point, 210 runs (spin-polarised): from 44 s (20 atoms, 128 k-points) to 5.1 min (40 atoms, 128 k-points) on 16 vCPUs, summing to 8.0 h.", "phonopy, phonon spectrum and thermal properties from given force constants (20 atoms): 2 s on 4 vCPUs (AMD EPYC).", "phonopy, phonon density of states from given force constants (20 atoms): 1 s on 4 vCPUs (AMD EPYC).", "phonopy, phonon dispersion from given force constants (20 atoms): 1 s on 4 vCPUs (AMD EPYC).", "Together these used 128 vCPU-hours."]}}